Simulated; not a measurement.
{"material": "amorphous Ta₀.₉Be₀.₁O₁.₄₃N₀.₆₁ on 4H-SiC", "family": "amorphous insulators on GaN and silicon carbide", "design": {"channel": "4H-SiC", "host": "Ta", "guest": "Be", "share": 0.1, "nitrogen": 0.3}, "what": "one periodic stack of amorphous Ta₀.₉Be₀.₁O₁.₄₃N₀.₆₁ and 4H-SiC(0001), with two interfaces", "formula": "Be3Ta29C120H24N23O53Si120", "method": "Quenched from the melt with the learned potential PET-MAD, and partly relaxed in r²SCAN with the channel's inner planes held. The barriers use this stack's line-up, HSE06 edges for the channel, and dielectric-dependent PBE0 edges for the vibrating glass. The channel is two mirrored halves, whose backs are capped with hydrogen and face each other across a gap.", "check_against_measurements": {"summary": "Barriers for holes were compared with 18 photoemission values from three groups, mostly of simple oxides on GaN. A change of insulator within one group's values was 0.63 eV off, against 1.03 eV for predicting no change, but among the metal oxides alone it was hardly better than predicting no change. Barriers for electrons failed the same check (1.6 eV off, no better than no change), and oxynitrides, the interface's own dipole and the other properties are unchecked.", "properties": {"barrier for holes": {"bar": "missed, with an error in a change of 0.63 eV, where 0.5 was allowed and predicting no change gives 1.03", "least_change_taken_as_resolved": "0.65 eV"}}, "failed": {"barrier for electrons": "an error in a change of 1.63 eV, against a bar of 0.50 and 1.60 for predicting no change"}}, "known_limit": "Against 12 measured cases on GaN and SiC, ten of this method's conduction edges were within about 0.8 eV, as often high as low. MgO's was about 3 eV too low, and that of an oxide of Al and Ti 1.5 eV too high. So a change in the barrier for electrons between insulators was no better than predicting none.", "caveats": ["By our own rule, a cell is partly crystallised if its cations' strongest Bragg peak is over half a perfect crystal's. Glassy ones have 0.15 to 0.4 of it, and some lie between.", "The hybrid's gaps of these glasses can miss those of real films by about 2 eV either way. Silica's is 9.9 eV against a measured 8.9 (Afanas'ev and Stesmans, 2000), and MgO's barriers on GaN are 2.3 eV for holes and 0.1 for electrons, against a measured 1.2 and 2.8 (Supardan and colleagues, 2019)."], "quench_ps": 13.8, "partly_crystallised": false, "strongest_bragg_peak_of_the_cations": 0.213, "barriers_ev": {"electrons": -0.282, "holes": 1.023}, "r2scan_gap_at_one_k_point_ev": 2.244, "largest_force_left_ev_angstrom": 0.238, "structure_from_learned_potential": {"lattice_angstrom": [[9.228, 5.328, 0.0], [-9.228, 5.328, 0.0], [0.0, 0.0, 43.495]], "sites_fractional": [["Si", 0.9941, 0.4996, 0.6303], ["Si", 0.1633, 0.8355, 0.6309], ["Si", 0.999, 0.0006, 0.6296], ["Si", 0.1651, 0.3303, 0.6304], ["Si", 0.3341, 0.6677, 0.6301], ["Si", 0.3288, 0.1644, 0.6299], ["Si", 0.4959, 0.4995, 0.63], ["Si", 0.6626, 0.8367, 0.6298], ["Si", 0.495, 0.9977, 0.6308], ["Si", 0.6658, 0.337, 0.6298], ["Si", 0.8311, 0.6681, 0.6307], ["Si", 0.832, 0.1676, 0.63], ["C", 0.1645, 0.6671, 0.6174], ["C", 0.3311, 0.9996, 0.6158], ["C", 0.1653, 0.1657, 0.6143], ["C", 0.3304, 0.4999, 0.6159], ["C", 0.4969, 0.8346, 0.6148], ["C", 0.4966, 0.3324, 0.6162], ["C", 0.664, 0.668, 0.6166], ["C", 0.8319, 0.0014, 0.6158], ["C", 0.6635, 0.1665, 0.6168], ["C", 0.831, 0.5022, 0.6149], ["C", 0.9971, 0.8326, 0.6156], ["C", 0.9987, 0.3346, 0.6165], ["Si", 0.1662, 0.6668, 0.5729], ["Si", 0.3328, 0.9998, 0.5723], ["Si", 0.1665, 0.1663, 0.5718], ["Si", 0.3328, 0.4999, 0.5724], ["Si", 0.4993, 0.8337, 0.572], ["Si", 0.4991, 0.3331, 0.5724], ["Si", 0.6663, 0.6669, 0.5726], ["Si", 0.8332, 0.0004, 0.5723], ["Si", 0.6659, 0.1664, 0.5726], ["Si", 0.8331, 0.5007, 0.572], ["Si", 0.9996, 0.833, 0.5723], ["Si", 0.9998, 0.3335, 0.5726], ["C", 0.1667, 0.5, 0.5578], ["C", 0.3333, 0.8333, 0.5578], ["C", 0.1667, 1.0, 0.5578], ["C", 0.3333, 0.3333, 0.5578], ["C", 0.5, 0.6667, 0.5578], ["C", 0.5, 0.1667, 0.5578], ["C", 0.6667, 0.5, 0.5578], ["C", 0.8333, 0.8333, 0.5578], ["C", 0.6667, 1.0, 0.5578], ["C", 0.8333, 0.3333, 0.5578], ["C", 0.0, 0.6667, 0.5578], ["C", 0.0, 0.1667, 0.5578], ["Si", 0.1667, 0.5, 0.5143], ["Si", 0.3333, 0.8333, 0.5143], ["Si", 0.1667, 1.0, 0.5143], ["Si", 0.3333, 0.3333, 0.5143], ["Si", 0.5, 0.6667, 0.5143], ["Si", 0.5, 0.1667, 0.5143], ["Si", 0.6667, 0.5, 0.5143], ["Si", 0.8333, 0.8333, 0.5143], ["Si", 0.6667, 1.0, 0.5143], ["Si", 0.8333, 0.3333, 0.5143], ["Si", 0.0, 0.6667, 0.5143], ["Si", 0.0, 0.1667, 0.5143], ["C", 0.1667, 0.6667, 0.4998], ["C", 0.3333, 0.0, 0.4998], ["C", 0.1667, 0.1667, 0.4998], ["C", 0.3333, 0.5, 0.4998], ["C", 0.5, 0.8333, 0.4998], ["C", 0.5, 0.3333, 0.4998], ["C", 0.6667, 0.6667, 0.4998], ["C", 0.8333, 0.0, 0.4998], ["C", 0.6667, 0.1667, 0.4998], ["C", 0.8333, 0.5, 0.4998], ["C", 0.0, 0.8333, 0.4998], ["C", 0.0, 0.3333, 0.4998], ["Si", 0.1667, 0.6667, 0.4564], ["Si", 0.3333, 0.0, 0.4564], ["Si", 0.1667, 0.1667, 0.4564], ["Si", 0.3333, 0.5, 0.4564], ["Si", 0.5, 0.8333, 0.4564], ["Si", 0.5, 0.3333, 0.4564], ["Si", 0.6667, 0.6667, 0.4564], ["Si", 0.8333, 0.0, 0.4564], ["Si", 0.6667, 0.1667, 0.4564], ["Si", 0.8333, 0.5, 0.4564], ["Si", 0.0, 0.8333, 0.4564], ["Si", 0.0, 0.3333, 0.4564], ["C", 1.0, 0.5, 0.442], ["C", 0.1667, 0.8333, 0.442], ["C", 0.0, 0.0, 0.442], ["C", 0.1667, 0.3333, 0.442], ["C", 0.3333, 0.6667, 0.442], ["C", 0.3333, 0.1667, 0.442], ["C", 0.5, 0.5, 0.442], ["C", 0.6667, 0.8333, 0.442], ["C", 0.5, 1.0, 0.442], ["C", 0.6667, 0.3333, 0.442], ["C", 0.8333, 0.6667, 0.442], ["C", 0.8333, 0.1667, 0.442], ["Si", 1.0, 0.5, 0.3985], ["Si", 0.1667, 0.8333, 0.3985], ["Si", 0.0, 0.0, 0.3985], ["Si", 0.1667, 0.3333, 0.3985], ["Si", 0.3333, 0.6667, 0.3985], ["Si", 0.3333, 0.1667, 0.3985], ["Si", 0.5, 0.5, 0.3985], ["Si", 0.6667, 0.8333, 0.3985], ["Si", 0.5, 1.0, 0.3985], ["Si", 0.6667, 0.3333, 0.3985], ["Si", 0.8333, 0.6667, 0.3985], ["Si", 0.8333, 0.1667, 0.3985], ["C", 0.1667, 0.6667, 0.384], ["C", 0.3333, 0.0, 0.384], ["C", 0.1667, 0.1667, 0.384], ["C", 0.3333, 0.5, 0.384], ["C", 0.5, 0.8333, 0.384], ["C", 0.5, 0.3333, 0.384], ["C", 0.6667, 0.6667, 0.384], ["C", 0.8333, 0.0, 0.384], ["C", 0.6667, 0.1667, 0.384], ["C", 0.8333, 0.5, 0.384], ["C", 0.0, 0.8333, 0.384], ["C", 0.0, 0.3333, 0.384], ["H", 0.1667, 0.6667, 0.3594], ["H", 0.3333, 0.0, 0.3594], ["H", 0.1667, 0.1667, 0.3594], ["H", 0.3333, 0.5, 0.3594], ["H", 0.5, 0.8333, 0.3594], ["H", 0.5, 0.3333, 0.3594], ["H", 0.6667, 0.6667, 0.3594], ["H", 0.8333, 0.0, 0.3594], ["H", 0.6667, 0.1667, 0.3594], ["H", 0.8333, 0.5, 0.3594], ["H", 0.0, 0.8333, 0.3594], ["H", 0.0, 0.3333, 0.3594], ["Si", 0.0035, 0.5046, 0.9986], ["Si", 0.1701, 0.8352, 0.0016], ["Si", 0.0007, 0.0021, 0.0], ["Si", 0.1695, 0.3338, 0.0005], ["Si", 0.3345, 0.6645, 0.9993], ["Si", 0.3328, 0.1658, 0.9998], ["Si", 0.5044, 0.5041, 0.9992], ["Si", 0.671, 0.8352, 0.0001], ["Si", 0.5033, 0.0048, 0.9969], ["Si", 0.671, 0.335, 0.9996], ["Si", 0.839, 0.6703, 0.9981], ["Si", 0.8335, 0.1664, 0.9998], ["C", 0.1693, 0.6673, 0.0147], ["C", 0.3372, 0.0021, 0.0141], ["C", 0.1676, 0.1673, 0.0147], ["C", 0.3365, 0.4998, 0.0145], ["C", 0.5014, 0.8352, 0.0124], ["C", 0.5019, 0.3346, 0.0128], ["C", 0.6713, 0.6682, 0.0142], ["C", 0.8352, 0.0021, 0.015], ["C", 0.6685, 0.1681, 0.0145], ["C", 0.8368, 0.5035, 0.0134], ["C", 0.0017, 0.8354, 0.0143], ["C", 0.0015, 0.3356, 0.0133], ["Si", 0.167, 0.6664, 0.0579], ["Si", 0.3347, 0.0005, 0.0576], ["Si", 0.1667, 0.1667, 0.058], ["Si", 0.3341, 0.5, 0.0578], ["Si", 0.5001, 0.8341, 0.0569], ["Si", 0.5003, 0.3336, 0.0572], ["Si", 0.6678, 0.6669, 0.0576], ["Si", 0.8335, 0.0004, 0.058], ["Si", 0.6667, 0.1666, 0.0576], ["Si", 0.8342, 0.5009, 0.0573], ["Si", 0.9995, 0.8334, 0.0578], ["Si", 0.9999, 0.3339, 0.0574], ["C", 0.1667, 0.5, 0.0722], ["C", 0.3333, 0.8333, 0.0722], ["C", 0.1667, 1.0, 0.0722], ["C", 0.3333, 0.3333, 0.0722], ["C", 0.5, 0.6667, 0.0722], ["C", 0.5, 0.1667, 0.0722], ["C", 0.6667, 0.5, 0.0722], ["C", 0.8333, 0.8333, 0.0722], ["C", 0.6667, 1.0, 0.0722], ["C", 0.8333, 0.3333, 0.0722], ["C", 0.0, 0.6667, 0.0722], ["C", 0.0, 0.1667, 0.0722], ["Si", 0.1667, 0.5, 0.1158], ["Si", 0.3333, 0.8333, 0.1158], ["Si", 0.1667, 1.0, 0.1158], ["Si", 0.3333, 0.3333, 0.1158], ["Si", 0.5, 0.6667, 0.1158], ["Si", 0.5, 0.1667, 0.1158], ["Si", 0.6667, 0.5, 0.1158], ["Si", 0.8333, 0.8333, 0.1158], ["Si", 0.6667, 1.0, 0.1158], ["Si", 0.8333, 0.3333, 0.1158], ["Si", 0.0, 0.6667, 0.1158], ["Si", 0.0, 0.1667, 0.1158], ["C", 0.1667, 0.6667, 0.1303], ["C", 0.3333, 0.0, 0.1303], ["C", 0.1667, 0.1667, 0.1303], ["C", 0.3333, 0.5, 0.1303], ["C", 0.5, 0.8333, 0.1303], ["C", 0.5, 0.3333, 0.1303], ["C", 0.6667, 0.6667, 0.1303], ["C", 0.8333, 0.0, 0.1303], ["C", 0.6667, 0.1667, 0.1303], ["C", 0.8333, 0.5, 0.1303], ["C", 0.0, 0.8333, 0.1303], ["C", 0.0, 0.3333, 0.1303], ["Si", 0.1667, 0.6667, 0.1737], ["Si", 0.3333, 0.0, 0.1737], ["Si", 0.1667, 0.1667, 0.1737], ["Si", 0.3333, 0.5, 0.1737], ["Si", 0.5, 0.8333, 0.1737], ["Si", 0.5, 0.3333, 0.1737], ["Si", 0.6667, 0.6667, 0.1737], ["Si", 0.8333, 0.0, 0.1737], ["Si", 0.6667, 0.1667, 0.1737], ["Si", 0.8333, 0.5, 0.1737], ["Si", 0.0, 0.8333, 0.1737], ["Si", 0.0, 0.3333, 0.1737], ["C", 1.0, 0.5, 0.188], ["C", 0.1667, 0.8333, 0.188], ["C", 0.0, 0.0, 0.188], ["C", 0.1667, 0.3333, 0.188], ["C", 0.3333, 0.6667, 0.188], ["C", 0.3333, 0.1667, 0.188], ["C", 0.5, 0.5, 0.188], ["C", 0.6667, 0.8333, 0.188], ["C", 0.5, 1.0, 0.188], ["C", 0.6667, 0.3333, 0.188], ["C", 0.8333, 0.6667, 0.188], ["C", 0.8333, 0.1667, 0.188], ["Si", 1.0, 0.5, 0.2316], ["Si", 0.1667, 0.8333, 0.2316], ["Si", 0.0, 0.0, 0.2316], ["Si", 0.1667, 0.3333, 0.2316], ["Si", 0.3333, 0.6667, 0.2316], ["Si", 0.3333, 0.1667, 0.2316], ["Si", 0.5, 0.5, 0.2316], ["Si", 0.6667, 0.8333, 0.2316], ["Si", 0.5, 1.0, 0.2316], ["Si", 0.6667, 0.3333, 0.2316], ["Si", 0.8333, 0.6667, 0.2316], ["Si", 0.8333, 0.1667, 0.2316], ["C", 0.1667, 0.6667, 0.2461], ["C", 0.3333, 0.0, 0.2461], ["C", 0.1667, 0.1667, 0.2461], ["C", 0.3333, 0.5, 0.2461], ["C", 0.5, 0.8333, 0.2461], ["C", 0.5, 0.3333, 0.2461], ["C", 0.6667, 0.6667, 0.2461], ["C", 0.8333, 0.0, 0.2461], ["C", 0.6667, 0.1667, 0.2461], ["C", 0.8333, 0.5, 0.2461], ["C", 0.0, 0.8333, 0.2461], ["C", 0.0, 0.3333, 0.2461], ["H", 0.1667, 0.6667, 0.2707], ["H", 0.3333, 0.0, 0.2707], ["H", 0.1667, 0.1667, 0.2707], ["H", 0.3333, 0.5, 0.2707], ["H", 0.5, 0.8333, 0.2707], ["H", 0.5, 0.3333, 0.2707], ["H", 0.6667, 0.6667, 0.2707], ["H", 0.8333, 0.0, 0.2707], ["H", 0.6667, 0.1667, 0.2707], ["H", 0.8333, 0.5, 0.2707], ["H", 0.0, 0.8333, 0.2707], ["H", 0.0, 0.3333, 0.2707], ["N", 0.3067, 0.3833, 0.7283], ["N", 0.4747, 0.828, 0.8796], ["Ta", 0.8131, 0.1712, 0.7106], ["Ta", 0.7161, 0.8489, 0.7573], ["N", 0.7434, 0.0898, 0.8979], ["Ta", 0.0001, 0.2209, 0.8705], ["O", 0.6558, 0.0286, 0.8372], ["O", 0.2118, 0.794, 0.8573], ["O", 0.0372, 0.3477, 0.906], ["O", 0.4472, 0.5839, 0.8586], ["O", 0.6295, 0.4515, 0.7232], ["Ta", 0.1466, 0.3847, 0.747], ["N", 0.5426, 0.697, 0.7225], ["O", 0.8301, 0.1713, 0.6683], ["O", 0.4778, 0.9849, 0.6689], ["N", 0.8223, 0.1547, 0.9596], ["O", 0.1669, 0.3058, 0.6668], ["N", 0.3305, 0.8275, 0.7196], ["N", 0.5184, 0.0322, 0.9577], ["Ta", 0.4227, 0.4179, 0.882], ["O", 0.226, 0.0753, 0.8457], ["N", 0.8494, 0.6737, 0.9566], ["N", 0.1647, 0.3099, 0.8446], ["O", 0.9592, 0.3193, 0.7849], ["O", 0.6317, 0.2403, 0.8253], ["Ta", 0.9767, 0.8575, 0.6978], ["O", 0.5311, 0.5284, 0.8001], ["Ta", 0.9153, 0.9227, 0.8113], ["Ta", 0.7733, 0.1611, 0.802], ["Ta", 0.622, 0.4176, 0.8197], ["O", 0.9797, 0.6585, 0.7208], ["N", 0.4413, 0.3354, 0.8448], ["N", 0.8404, 0.6706, 0.671], ["Ta", 0.8299, 0.5061, 0.6936], ["O", 0.9029, 0.0284, 0.8494], ["O", 0.6798, 0.7942, 0.8348], ["O", 0.3171, 0.5176, 0.9046], ["Ta", 0.098, 0.4539, 0.8165], ["Ta", 0.2557, 0.226, 0.8136], ["O", 0.7176, 0.3304, 0.8991], ["O", 0.6473, 0.1589, 0.7699], ["O", 0.1604, 0.8295, 0.9643], ["Ta", 0.6726, 0.9014, 0.8724], ["O", 0.9743, 0.8069, 0.8362], ["Ta", 0.5756, 0.2794, 0.7552], ["Ta", 0.6838, 0.6714, 0.9376], ["O", 0.5295, 0.7837, 0.7798], ["N", 0.8868, 0.2802, 0.8428], ["Ta", 0.2775, 0.9794, 0.8733], ["O", 0.7123, 0.4364, 0.7798], ["Ta", 0.1641, 0.4826, 0.9364], ["O", 0.1642, 0.8512, 0.6687], ["O", 0.1184, 0.5059, 0.7203], ["O", 0.9997, 0.5677, 0.811], ["Ta", 0.1669, 0.088, 0.9309], ["Ta", 0.4948, 0.8143, 0.6966], ["Ta", 0.3036, 0.6532, 0.8735], ["O", 0.3561, 0.6801, 0.6676], ["Ta", 0.5021, 0.6712, 0.8146], ["N", 0.8052, 0.7728, 0.7812], ["Ta", 0.3154, 0.9927, 0.7003], ["O", 0.1866, 0.6609, 0.9115], ["O", 0.6795, 0.3594, 0.6669], ["N", 0.8104, 0.0203, 0.7843], ["O", 0.425, 0.2489, 0.7834], ["O", 0.92, 0.6215, 0.8963], ["O", 0.4658, 0.1523, 0.7217], ["N", 0.6913, 0.8348, 0.9609], ["N", 0.0184, 0.5246, 0.9581], ["O", 0.3084, 0.1507, 0.6683], ["O", 0.1851, 0.5671, 0.7731], ["Be", 0.7506, 0.494, 0.8895], ["O", 0.6854, 0.3343, 0.962], ["O", 0.6593, 0.989, 0.721], ["O", 0.1494, 0.8194, 0.7709], ["N", 0.1549, 0.9717, 0.7241], ["O", 0.219, 0.3657, 0.7898], ["O", 0.3001, 0.246, 0.9044], ["O", 0.3173, 0.6358, 0.9626], ["O", 0.609, 0.51, 0.9022], ["O", 0.4797, 0.0941, 0.8779], ["O", 0.6473, 0.849, 0.6666], ["O", 0.3029, 0.6305, 0.8253], ["O", 0.969, 0.4945, 0.6679], ["Ta", 0.0398, 0.6926, 0.934], ["Ta", 0.4872, 0.5033, 0.7108], ["N", 0.1059, 0.0502, 0.7916], ["O", 0.4895, 0.495, 0.6677], ["O", 0.168, 0.3374, 0.9624], ["N", 0.9994, 0.0124, 0.9603], ["Ta", 0.6747, 0.1781, 0.9377], ["Be", 0.135, 0.9538, 0.7641], ["Be", 0.1641, 0.1661, 0.6757], ["O", 0.0911, 0.5298, 0.8591], ["O", 0.8445, 0.8754, 0.7222], ["O", 0.5216, 0.525, 0.9615], ["N", 0.7456, 0.8231, 0.9045], ["Ta", 0.6882, 0.1996, 0.8659], ["O", 0.0126, 0.0964, 0.9056], ["O", 0.9852, 0.2081, 0.7289], ["N", 0.7643, 0.5161, 0.8498], ["Ta", 0.9782, 0.6408, 0.8486], ["Ta", 0.1593, 0.6919, 0.7434], ["Ta", 0.8379, 0.0018, 0.9345], ["N", 0.1588, 0.926, 0.9099], ["N", 0.0131, 0.007, 0.6689], ["O", 0.3108, 0.1546, 0.9625], ["O", 0.7819, 0.323, 0.721]]}, "structure_after_r2scan": {"lattice_angstrom": [[9.228, 5.328, 0.0], [-9.228, 5.328, 0.0], [0.0, 0.0, 43.495]], "sites_fractional": [["Si", 0.9946, 0.4984, 0.6301], ["Si", 0.1633, 0.8347, 0.6309], ["Si", 0.9984, 0.0, 0.6297], ["Si", 0.1651, 0.33, 0.6306], ["Si", 0.3338, 0.6664, 0.6303], ["Si", 0.3293, 0.1638, 0.6301], ["Si", 0.4956, 0.4984, 0.6301], ["Si", 0.662, 0.8357, 0.6299], ["Si", 0.4945, 0.9969, 0.6309], ["Si", 0.6656, 0.3363, 0.6299], ["Si", 0.831, 0.6674, 0.6308], ["Si", 0.8316, 0.1668, 0.63], ["C", 0.1646, 0.6664, 0.6176], ["C", 0.3309, 0.9989, 0.616], ["C", 0.1653, 0.1652, 0.6146], ["C", 0.3302, 0.499, 0.616], ["C", 0.4965, 0.8337, 0.615], ["C", 0.4967, 0.3318, 0.6163], ["C", 0.6638, 0.6671, 0.6168], ["C", 0.8313, 0.0005, 0.6159], ["C", 0.6633, 0.1659, 0.617], ["C", 0.8313, 0.5015, 0.615], ["C", 0.9972, 0.8323, 0.6157], ["C", 0.9986, 0.3335, 0.6165], ["Si", 0.1663, 0.6667, 0.5729], ["Si", 0.3328, 0.9997, 0.5724], ["Si", 0.1665, 0.1662, 0.5719], ["Si", 0.3327, 0.4997, 0.5724], ["Si", 0.4992, 0.8335, 0.5721], ["Si", 0.4991, 0.3328, 0.5724], ["Si", 0.6663, 0.6667, 0.5727], ["Si", 0.8331, 0.0001, 0.5723], ["Si", 0.6658, 0.1662, 0.5727], ["Si", 0.8331, 0.5006, 0.5721], ["Si", 0.9995, 0.8329, 0.5723], ["Si", 0.9999, 0.3333, 0.5725], ["C", 0.1667, 0.5, 0.5578], ["C", 0.3333, 0.8333, 0.5578], ["C", 0.1667, 1.0, 0.5578], ["C", 0.3333, 0.3333, 0.5578], ["C", 0.5, 0.6667, 0.5578], ["C", 0.5, 0.1667, 0.5578], ["C", 0.6667, 0.5, 0.5578], ["C", 0.8333, 0.8333, 0.5578], ["C", 0.6667, 1.0, 0.5578], ["C", 0.8333, 0.3333, 0.5578], ["C", 0.0, 0.6667, 0.5578], ["C", 0.0, 0.1667, 0.5578], ["Si", 0.1667, 0.5, 0.5143], ["Si", 0.3333, 0.8333, 0.5143], ["Si", 0.1667, 1.0, 0.5143], ["Si", 0.3333, 0.3333, 0.5143], ["Si", 0.5, 0.6667, 0.5143], ["Si", 0.5, 0.1667, 0.5143], ["Si", 0.6667, 0.5, 0.5143], ["Si", 0.8333, 0.8333, 0.5143], ["Si", 0.6667, 1.0, 0.5143], ["Si", 0.8333, 0.3333, 0.5143], ["Si", 0.0, 0.6667, 0.5143], ["Si", 0.0, 0.1667, 0.5143], ["C", 0.1667, 0.6667, 0.4998], ["C", 0.3333, 0.0, 0.4998], ["C", 0.1667, 0.1667, 0.4998], ["C", 0.3333, 0.5, 0.4998], ["C", 0.5, 0.8333, 0.4998], ["C", 0.5, 0.3333, 0.4998], ["C", 0.6667, 0.6667, 0.4998], ["C", 0.8333, 0.0, 0.4998], ["C", 0.6667, 0.1667, 0.4998], ["C", 0.8333, 0.5, 0.4998], ["C", 0.0, 0.8333, 0.4998], ["C", 0.0, 0.3333, 0.4998], ["Si", 0.1667, 0.6667, 0.4564], ["Si", 0.3333, 0.0, 0.4564], ["Si", 0.1667, 0.1667, 0.4564], ["Si", 0.3333, 0.5, 0.4564], ["Si", 0.5, 0.8333, 0.4564], ["Si", 0.5, 0.3333, 0.4564], ["Si", 0.6667, 0.6667, 0.4564], ["Si", 0.8333, 0.0, 0.4564], ["Si", 0.6667, 0.1667, 0.4564], ["Si", 0.8333, 0.5, 0.4564], ["Si", 0.0, 0.8333, 0.4564], ["Si", 0.0, 0.3333, 0.4564], ["C", 1.0, 0.5, 0.442], ["C", 0.1667, 0.8333, 0.442], ["C", 0.0, 0.0, 0.442], ["C", 0.1667, 0.3333, 0.442], ["C", 0.3333, 0.6667, 0.442], ["C", 0.3333, 0.1667, 0.442], ["C", 0.5, 0.5, 0.442], ["C", 0.6667, 0.8333, 0.442], ["C", 0.5, 1.0, 0.442], ["C", 0.6667, 0.3333, 0.442], ["C", 0.8333, 0.6667, 0.442], ["C", 0.8333, 0.1667, 0.442], ["Si", 1.0, 0.5, 0.3985], ["Si", 0.1667, 0.8333, 0.3985], ["Si", 0.0, 0.0, 0.3985], ["Si", 0.1667, 0.3333, 0.3985], ["Si", 0.3333, 0.6667, 0.3985], ["Si", 0.3333, 0.1667, 0.3985], ["Si", 0.5, 0.5, 0.3985], ["Si", 0.6667, 0.8333, 0.3985], ["Si", 0.5, 1.0, 0.3985], ["Si", 0.6667, 0.3333, 0.3985], ["Si", 0.8333, 0.6667, 0.3985], ["Si", 0.8333, 0.1667, 0.3985], ["C", 0.1667, 0.6667, 0.384], ["C", 0.3333, 0.0, 0.384], ["C", 0.1667, 0.1667, 0.384], ["C", 0.3333, 0.5, 0.384], ["C", 0.5, 0.8333, 0.384], ["C", 0.5, 0.3333, 0.384], ["C", 0.6667, 0.6667, 0.384], ["C", 0.8333, 0.0, 0.384], ["C", 0.6667, 0.1667, 0.384], ["C", 0.8333, 0.5, 0.384], ["C", 0.0, 0.8333, 0.384], ["C", 0.0, 0.3333, 0.384], ["H", 0.1667, 0.6667, 0.3594], ["H", 0.3333, 0.0, 0.3594], ["H", 0.1667, 0.1667, 0.3594], ["H", 0.3333, 0.5, 0.3594], ["H", 0.5, 0.8333, 0.3594], ["H", 0.5, 0.3333, 0.3594], ["H", 0.6667, 0.6667, 0.3594], ["H", 0.8333, 0.0, 0.3594], ["H", 0.6667, 0.1667, 0.3594], ["H", 0.8333, 0.5, 0.3594], ["H", 0.0, 0.8333, 0.3594], ["H", 0.0, 0.3333, 0.3594], ["Si", 0.0026, 0.5017, 0.9994], ["Si", 0.1689, 0.8337, 0.0014], ["Si", 0.0021, 0.0013, 0.9994], ["Si", 0.1693, 0.3326, 0.0012], ["Si", 0.3341, 0.663, 0.9996], ["Si", 0.3329, 0.1652, 0.0002], ["Si", 0.5043, 0.5032, 0.9998], ["Si", 0.672, 0.8341, 0.0004], ["Si", 0.5023, 0.0021, 0.9969], ["Si", 0.6697, 0.3318, 0.9999], ["Si", 0.838, 0.6675, 0.9987], ["Si", 0.8327, 0.1641, 0.9997], ["C", 0.1691, 0.6666, 0.0146], ["C", 0.3361, 0.0003, 0.0139], ["C", 0.1679, 0.1664, 0.0148], ["C", 0.3365, 0.4989, 0.0148], ["C", 0.5015, 0.8333, 0.0124], ["C", 0.5019, 0.3336, 0.0129], ["C", 0.6711, 0.6667, 0.0146], ["C", 0.8364, 0.0012, 0.0148], ["C", 0.6677, 0.1657, 0.0146], ["C", 0.8357, 0.5007, 0.0136], ["C", 0.0014, 0.8342, 0.0141], ["C", 0.0009, 0.3335, 0.0135], ["Si", 0.167, 0.6664, 0.0578], ["Si", 0.3343, 0.0, 0.0575], ["Si", 0.1665, 0.1663, 0.058], ["Si", 0.3342, 0.4998, 0.0579], ["Si", 0.5001, 0.8337, 0.0569], ["Si", 0.5002, 0.3333, 0.0573], ["Si", 0.6678, 0.6666, 0.0578], ["Si", 0.8339, 0.0003, 0.0579], ["Si", 0.6666, 0.166, 0.0576], ["Si", 0.8339, 0.5004, 0.0575], ["Si", 0.9994, 0.8333, 0.0577], ["Si", 0.9995, 0.3333, 0.0575], ["C", 0.1667, 0.5, 0.0722], ["C", 0.3333, 0.8333, 0.0722], ["C", 0.1667, 1.0, 0.0722], ["C", 0.3333, 0.3333, 0.0722], ["C", 0.5, 0.6667, 0.0722], ["C", 0.5, 0.1667, 0.0722], ["C", 0.6667, 0.5, 0.0722], ["C", 0.8333, 0.8333, 0.0722], ["C", 0.6667, 1.0, 0.0722], ["C", 0.8333, 0.3333, 0.0722], ["C", 0.0, 0.6667, 0.0722], ["C", 0.0, 0.1667, 0.0722], ["Si", 0.1667, 0.5, 0.1158], ["Si", 0.3333, 0.8333, 0.1158], ["Si", 0.1667, 1.0, 0.1158], ["Si", 0.3333, 0.3333, 0.1158], ["Si", 0.5, 0.6667, 0.1158], ["Si", 0.5, 0.1667, 0.1158], ["Si", 0.6667, 0.5, 0.1158], ["Si", 0.8333, 0.8333, 0.1158], ["Si", 0.6667, 1.0, 0.1158], ["Si", 0.8333, 0.3333, 0.1158], ["Si", 0.0, 0.6667, 0.1158], ["Si", 0.0, 0.1667, 0.1158], ["C", 0.1667, 0.6667, 0.1303], ["C", 0.3333, 0.0, 0.1303], ["C", 0.1667, 0.1667, 0.1303], ["C", 0.3333, 0.5, 0.1303], ["C", 0.5, 0.8333, 0.1303], ["C", 0.5, 0.3333, 0.1303], ["C", 0.6667, 0.6667, 0.1303], ["C", 0.8333, 0.0, 0.1303], ["C", 0.6667, 0.1667, 0.1303], ["C", 0.8333, 0.5, 0.1303], ["C", 0.0, 0.8333, 0.1303], ["C", 0.0, 0.3333, 0.1303], ["Si", 0.1667, 0.6667, 0.1737], ["Si", 0.3333, 0.0, 0.1737], ["Si", 0.1667, 0.1667, 0.1737], ["Si", 0.3333, 0.5, 0.1737], ["Si", 0.5, 0.8333, 0.1737], ["Si", 0.5, 0.3333, 0.1737], ["Si", 0.6667, 0.6667, 0.1737], ["Si", 0.8333, 0.0, 0.1737], ["Si", 0.6667, 0.1667, 0.1737], ["Si", 0.8333, 0.5, 0.1737], ["Si", 0.0, 0.8333, 0.1737], ["Si", 0.0, 0.3333, 0.1737], ["C", 1.0, 0.5, 0.188], ["C", 0.1667, 0.8333, 0.188], ["C", 0.0, 0.0, 0.188], ["C", 0.1667, 0.3333, 0.188], ["C", 0.3333, 0.6667, 0.188], ["C", 0.3333, 0.1667, 0.188], ["C", 0.5, 0.5, 0.188], ["C", 0.6667, 0.8333, 0.188], ["C", 0.5, 1.0, 0.188], ["C", 0.6667, 0.3333, 0.188], ["C", 0.8333, 0.6667, 0.188], ["C", 0.8333, 0.1667, 0.188], ["Si", 1.0, 0.5, 0.2316], ["Si", 0.1667, 0.8333, 0.2316], ["Si", 0.0, 0.0, 0.2316], ["Si", 0.1667, 0.3333, 0.2316], ["Si", 0.3333, 0.6667, 0.2316], ["Si", 0.3333, 0.1667, 0.2316], ["Si", 0.5, 0.5, 0.2316], ["Si", 0.6667, 0.8333, 0.2316], ["Si", 0.5, 1.0, 0.2316], ["Si", 0.6667, 0.3333, 0.2316], ["Si", 0.8333, 0.6667, 0.2316], ["Si", 0.8333, 0.1667, 0.2316], ["C", 0.1667, 0.6667, 0.2461], ["C", 0.3333, 0.0, 0.2461], ["C", 0.1667, 0.1667, 0.2461], ["C", 0.3333, 0.5, 0.2461], ["C", 0.5, 0.8333, 0.2461], ["C", 0.5, 0.3333, 0.2461], ["C", 0.6667, 0.6667, 0.2461], ["C", 0.8333, 0.0, 0.2461], ["C", 0.6667, 0.1667, 0.2461], ["C", 0.8333, 0.5, 0.2461], ["C", 0.0, 0.8333, 0.2461], ["C", 0.0, 0.3333, 0.2461], ["H", 0.1667, 0.6667, 0.2707], ["H", 0.3333, 0.0, 0.2707], ["H", 0.1667, 0.1667, 0.2707], ["H", 0.3333, 0.5, 0.2707], ["H", 0.5, 0.8333, 0.2707], ["H", 0.5, 0.3333, 0.2707], ["H", 0.6667, 0.6667, 0.2707], ["H", 0.8333, 0.0, 0.2707], ["H", 0.6667, 0.1667, 0.2707], ["H", 0.8333, 0.5, 0.2707], ["H", 0.0, 0.8333, 0.2707], ["H", 0.0, 0.3333, 0.2707], ["N", 0.3086, 0.3774, 0.7293], ["N", 0.4514, 0.8534, 0.8784], ["Ta", 0.8126, 0.1683, 0.7104], ["Ta", 0.7154, 0.8424, 0.7569], ["N", 0.7503, 0.0921, 0.897], ["Ta", 0.0045, 0.2118, 0.8707], ["O", 0.6664, 0.041, 0.8388], ["O", 0.2005, 0.7783, 0.8569], ["O", 0.0434, 0.3388, 0.9065], ["O", 0.4686, 0.6144, 0.8623], ["O", 0.6308, 0.4505, 0.7241], ["Ta", 0.1458, 0.3775, 0.7476], ["N", 0.5385, 0.6918, 0.723], ["O", 0.8303, 0.1689, 0.6683], ["O", 0.476, 0.9827, 0.6692], ["N", 0.8209, 0.151, 0.9593], ["O", 0.1674, 0.3059, 0.6671], ["N", 0.3306, 0.824, 0.7198], ["N", 0.5172, 0.0264, 0.9578], ["Ta", 0.428, 0.4279, 0.8825], ["O", 0.2716, 0.0708, 0.8441], ["N", 0.8475, 0.6681, 0.957], ["N", 0.1779, 0.3016, 0.8471], ["O", 0.9631, 0.3111, 0.7843], ["O", 0.6238, 0.2282, 0.8242], ["Ta", 0.9773, 0.8563, 0.6968], ["O", 0.5491, 0.5352, 0.8019], ["Ta", 0.9141, 0.9186, 0.8111], ["Ta", 0.7754, 0.1571, 0.802], ["Ta", 0.6274, 0.4107, 0.8201], ["O", 0.9783, 0.6486, 0.7217], ["N", 0.4495, 0.3458, 0.8456], ["N", 0.8424, 0.6694, 0.6712], ["Ta", 0.8331, 0.5036, 0.6933], ["O", 0.9126, 0.0246, 0.8491], ["O", 0.6798, 0.8074, 0.8346], ["O", 0.3215, 0.5261, 0.9052], ["Ta", 0.0992, 0.4442, 0.8168], ["Ta", 0.2624, 0.2179, 0.8153], ["O", 0.7483, 0.3436, 0.9031], ["O", 0.6544, 0.1599, 0.769], ["O", 0.1553, 0.8254, 0.9637], ["Ta", 0.6547, 0.9025, 0.8732], ["O", 0.9529, 0.7832, 0.8358], ["Ta", 0.5817, 0.281, 0.755], ["Ta", 0.6831, 0.6702, 0.9378], ["O", 0.5286, 0.7773, 0.7797], ["N", 0.9007, 0.2794, 0.8411], ["Ta", 0.319, 0.9745, 0.8738], ["O", 0.7194, 0.435, 0.7806], ["Ta", 0.165, 0.4786, 0.9367], ["O", 0.1619, 0.8494, 0.669], ["O", 0.1193, 0.4983, 0.7208], ["O", 0.0041, 0.5595, 0.8118], ["Ta", 0.1789, 0.0923, 0.9298], ["Ta", 0.4945, 0.8102, 0.6966], ["Ta", 0.2999, 0.6538, 0.8736], ["O", 0.3552, 0.6763, 0.6679], ["Ta", 0.5065, 0.6709, 0.815], ["N", 0.8071, 0.7695, 0.7806], ["Ta", 0.3154, 0.9902, 0.7007], ["O", 0.1795, 0.6538, 0.9117], ["O", 0.679, 0.3587, 0.6672], ["N", 0.8091, 0.0131, 0.7849], ["O", 0.4343, 0.2507, 0.7845], ["O", 0.9229, 0.6331, 0.896], ["O", 0.4623, 0.1479, 0.723], ["N", 0.6982, 0.8348, 0.9613], ["N", 0.015, 0.5174, 0.9586], ["O", 0.3087, 0.149, 0.6686], ["O", 0.1882, 0.5603, 0.7732], ["Be", 0.7591, 0.4916, 0.8916], ["O", 0.683, 0.3275, 0.9623], ["O", 0.6598, 0.9862, 0.7208], ["O", 0.1475, 0.8087, 0.7717], ["N", 0.1528, 0.9629, 0.7246], ["O", 0.2209, 0.3552, 0.7909], ["O", 0.3054, 0.2642, 0.9064], ["O", 0.3155, 0.6332, 0.9627], ["O", 0.6153, 0.5109, 0.9021], ["O", 0.5132, 0.1308, 0.8827], ["O", 0.6484, 0.8476, 0.6669], ["O", 0.3039, 0.6167, 0.8262], ["O", 0.9707, 0.4914, 0.668], ["Ta", 0.034, 0.6813, 0.9353], ["Ta", 0.4871, 0.4985, 0.7108], ["N", 0.1092, 0.0408, 0.7935], ["O", 0.4898, 0.4924, 0.6678], ["O", 0.1676, 0.3366, 0.9631], ["N", 0.0049, 0.0127, 0.9594], ["Ta", 0.6712, 0.1728, 0.9372], ["Be", 0.1354, 0.9444, 0.7647], ["Be", 0.166, 0.1668, 0.6754], ["O", 0.0943, 0.5189, 0.8601], ["O", 0.8429, 0.8678, 0.7217], ["O", 0.5232, 0.5272, 0.9619], ["N", 0.7291, 0.822, 0.9044], ["Ta", 0.7101, 0.2325, 0.8653], ["O", 0.0138, 0.0839, 0.9047], ["O", 0.982, 0.201, 0.7291], ["N", 0.7692, 0.471, 0.8526], ["Ta", 0.9862, 0.6383, 0.8494], ["Ta", 0.1599, 0.6853, 0.7437], ["Ta", 0.8412, 0.0027, 0.9345], ["N", 0.1981, 0.9479, 0.908], ["N", 0.0138, 0.0075, 0.6692], ["O", 0.3138, 0.1552, 0.9627], ["O", 0.781, 0.3206, 0.7209]]}, "definitions": "The barrier for holes is the channel's valence edge less the insulator's, and that for electrons is the insulator's conduction edge less the channel's. By our own rule, the glass's valence edge passes over one filled level for every 20 anions, which in oxides usually puts it 0.2 to 0.7 eV under the highest, and with nitrogen can put it further. Its conduction edge passes over up to as many empty levels that are spread over fewer than ten atoms.", "run_times": ["r²SCAN and HSE06 on the channel's crystal (8 atoms): 8 s on 16 vCPUs (Intel Xeon).", "melt, quench and vibrations of the glass with PET-MAD, 6 runs (101 atoms): 1,481 to 1,685 s each on 4 vCPUs (AMD EPYC).", "r²SCAN relaxation of the glass in the DFT code, 6 runs (101 atoms): 166 to 903 s each on 16 vCPUs (Intel Xeon).", "levels of the glass in the DFT code, once with HSE06 and twice with dielectric-dependent PBE0, 6 runs (101 atoms): 319 to 426 s each on 16 vCPUs (Intel Xeon).", "melt and quench of the insulator on the channel with PET-MAD, 10 runs (276 atoms): 1,083 to 1,763 s each on 16 vCPUs (AMD EPYC).", "r²SCAN relaxation of the stack in the DFT code, 10 runs (372 atoms): 235 to 681 s each on 16 vCPUs (Intel Xeon)."]}